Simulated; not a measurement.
{"formula": "YNiAl", "space_group": "P-62m", "property": "relaxed structure and ground state", "method": {"name": "MS2", "program": "VASP 6.6.1", "in_general": "The crystal is relaxed with density functional theory in VASP, a plane-wave PAW code, using MS2, a meta-GGA functional, with spin. DFT starts from a learned potential's guess (PET-MAD or PET-OMat) where that lies near the starting structure, and from the starting structure too where the guess goes far. A few collinear magnetic orders are tried wherever a moment survives, and the relaxation keeps the starting symmetry unless such an order lowers it. All this is at 0 K, for perfectly ordered crystals, without zero-point energy, spin–orbit coupling, a Hubbard U or long-range dispersion forces. VASP gives the energies, forces and stresses, and our own optimiser moves the atoms and the cell, with the stress corrected for the finite cutoff. In our tests, runs on one structure settled in states up to 0.17 eV per atom apart, and volumes were up to 8% too small."}, "structure": {"cell": {"a": 6.918, "c": 3.887}, "sites": [["Y", "3f", 0.4157, 0, 0], ["Ni", "1a", 0, 0, 0], ["Ni", "2d", "1/3", "2/3", 0.5], ["Al", "3g", 0.7649, 0, 0.5]], "relaxed_in": "MS2", "starting_structure": "a calculated one from the Materials Project", "before_relaxation": {"space_group": "P-62m", "cell": {"a": 6.938, "c": 3.888}, "sites": [["Y", "3f", 0.417, 0, 0], ["Ni", "1a", 0, 0, 0], ["Ni", "2d", "1/3", "2/3", 0.5], ["Al", "3g", 0.7675, 0, 0.5]]}}, "values": {"volume_Å3_per_atom": 17.9, "density_g_per_cm3": 5.4, "formation_energy_eV_per_atom": -0.547, "band_gap_eV": 0.0, "magnetic_order": "none"}, "notes_on_the_results": {"notes": ["Relaxed YNiAl: space group P-62m, 9 atoms in the primitive cell, 17.90 Å³ per atom, 5.40 g/cm³", "Neighbours: Y has 5 Ni (4 at 2.85 and 1 at 2.88 Å), 6 Al (2 at 3.10 and 4 at 3.16 Å) and 4 Y at 3.60 Å. Ni1 has 6 Al at 2.53 Å and 3 Y at 2.88 Å. Ni2 has 3 Al at 2.71 Å and 6 Y at 2.85 Å. Al has 4 Ni (2 at 2.53 and 2 at 2.71 Å), 2 Al at 2.82 Å and 6 Y (2 at 3.10 and 4 at 3.16 Å). The shortest Ni–Ni distance is 3.89 Å.", "Formation energy: −0.547 eV per atom, from hcp Y (space group P6_3/mmc, ferromagnetic in MS2, unlike the real metal), ferromagnetic fcc Ni (space group Fm-3m) and fcc Al (space group Fm-3m).", "Magnetism: no moments. No lower state came from starting with parallel or opposed spins.", "Band gap (MS2): none, so it is a metal. The density of states at the Fermi level, averaged over about 0.1 eV, is 0.80 per eV per atom."]}, "run_times": {"this_calculation": ["VASP, MS2 single point, 12 runs (9 atoms): from 3.4 min (200 k-points, light settings) to 51 min (200 k-points, spin-polarised, light settings) on 4 vCPUs, summing to 2.4 h.", "VASP, MS2 single point, 6 runs (spin-polarised, light settings): from 6.9 min (18 atoms, 100 k-points) to 18 min (18 atoms, 144 k-points) on 16 vCPUs, summing to 71 min.", "The learned potential PET-OMat, finite-difference Hessian to precondition DFT's relaxation, 2 runs (9 atoms): 8 to 11 s each on 4 vCPUs.", "VASP, MS2 relaxation, 2 runs (9 atoms): 17 min (360 k-points, 4 steps) and 18 min (200 k-points, 9 steps) on 16 vCPUs (AMD EPYC).", "VASP, MS2 single point with band energies (9 atoms, 360 k-points, bands at 88 k-points): 5.7 min on 16 vCPUs (AMD EPYC).", "Together these used 39 vCPU-hours."]}}